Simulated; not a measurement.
{"formula": "TlGdAgTe3", "space_group": "Cmcm", "property": "orbital make-up of the electronic states", "method": {"name": "r²SCAN+rVV10, with Löwdin's projections of the states", "program": "our DFT code", "known_error": "In our tests on 61 crystals, our DFT code and VASP agreed within 0.05 eV on a centre and 1 point on a share nine times in ten, but another choice of orbitals often changes a share by 10 to 60% of itself, and typically moves a centre by 0.1 eV, or by 0.3 for an early metal's d and 0.7 for a metal's p."}, "notes": ["Our DFT code projects the states on free atoms' orbitals, made orthogonal by Löwdin's method, and our own script averages over energy, so counts and shares are approximate.", "A shell's centre is the mean energy of the middle 80% of its filled states, over all its element's atoms, and its marks are the means around their 10% and 90% points. Its count includes its share of the bonds, so a formally empty shell has one too.", "r²SCAN puts Gd's filled 4f states about 3 eV too high, and its empty ones too low.", "Energies are from the Fermi level, and states are counted down to −12 eV, or −17 for Tl 6s, Tl 6p, Gd 5d, Te 5s and Te 5p. A shell may have gaps between its marks, so its centre is a mean and needn't be a level. Weight in a distant band can pull a mark far out, and the centre too.", "Densities of states are of both spins, and are converged to about 5%, except beside narrow peaks and in dips. Those at the Fermi level are averaged over about 0.1 eV, so beside a steep edge they take in its tail.", "The rest of the states lies in shells that aren't named, such as most elements' outer s, or in no orbital, as between the atoms. Most metals' empty p shells aren't projected on, so their neighbours' counts and shares take in part of that weight.", "The d shell of Gd is wide enough to take in part of the neighbours' states, so its weight in the filled states and at the Fermi level can be too high.", "These states are calculated without spin–orbit coupling, which would split Gd 4f, Te 5p and Tl 6p."], "caution": "The crystal's structure or ground state is in some doubt; see the notes after the results.", "structure": {"cell": {"a": 4.261, "b": 15.079, "c": 11.495}, "sites": [["Tl", "4c", 0, 0.2408, 0.25], ["Ag", "4c", 0, 0.5374, 0.25], ["Gd", "4a", 0, 0, 0], ["Te", "4c", 0, 0.9188, 0.25], ["Te", "8f", 0, 0.3573, 0.5522]], "relaxed_in": "r²SCAN+rVV10", "starting_structure": "a calculated one from the Open Quantum Materials Database"}, "values": {"filled_shells": {"Tl 6s": {"electrons_per_atom": 1.9, "centre_eV": -4.65, "lower_mark_eV": -5.9, "upper_mark_eV": -1.1}, "Tl 6p": {"electrons_per_atom": 1.1, "centre_eV": null, "lower_mark_eV": null, "upper_mark_eV": -1.0}, "Ag 4d": {"electrons_per_atom": 9.8, "centre_eV": -4.25, "lower_mark_eV": -4.7, "upper_mark_eV": -2.7}, "Gd 5d": {"electrons_per_atom": 2.0, "centre_eV": null, "lower_mark_eV": null, "upper_mark_eV": -0.6}, "Gd 4f": {"electrons_per_atom": 7.1, "centre_eV": -4.95, "lower_mark_eV": -5.0, "upper_mark_eV": -4.9}, "Te 5s": {"electrons_per_atom": 1.8, "centre_eV": -10.51, "lower_mark_eV": -11.2, "upper_mark_eV": -7.8}, "Te 5p": {"electrons_per_atom": 4.4, "centre_eV": -1.84, "lower_mark_eV": -4.4, "upper_mark_eV": -0.4}}, "states_at_the_fermi_level_per_eV_per_atom": 0.51, "mean_states_per_eV_per_atom_in_ranges_from_the_fermi_level": {"−1.5 to 0 eV": 0.92, "−0.3 to 0 eV": 0.67, "0 to 0.3 eV": 0.44, "0 to 1.5 eV": 0.11}, "shares_at_the_fermi_level_percent": {"Te 5p": 75, "Ag 4d": 7, "Tl 6s": 6, "Gd 5d": 6, "Gd 4f": 2, "Tl 6p": 1, "Te 5s": 1, "the rest": 2}, "states_at_the_fermi_level_per_eV_per_atom_of_its_element": {"Tl 6s": 0.18, "Tl 6p": 0.045, "Ag 4d": 0.2, "Gd 5d": 0.18, "Gd 4f": 0.064, "Te 5s": 0.006, "Te 5p": 0.77}}, "ground_state": {"method": "r²SCAN+rVV10", "program": "our DFT code", "energy_above_hull_meV_per_atom": 62, "magnetic_order": "antiferromagnetic", "kind_of_order_is_decided_in_this_method": false}, "notes_on_the_results": {"notes": ["Part of Tl 6p lies far down, among the s bands, which pull its lower mark down to −10.7 eV, and can pull its centre too, which comes out at −3.86 eV, so neither is given as a value.", "Part of Gd 5d lies far down, among the s bands, which pull its lower mark down to −9.0 eV, and can pull its centre too, which comes out at −2.43 eV, so neither is given as a value.", "Within 1.5 eV of the Fermi level the density of states, per eV and atom and averaged over about 0.1 eV, is highest (1.12) at −1.45 eV. It stays above half of that from −2.83 to −0.08 eV, which reaches beyond those 1.5 eV. Within 1.5 eV of the Fermi level it is lowest (0.000) at +1.20 eV.", "The remaining notes are on the crystal's structure and ground state.", "The magnetic order is undecided, since the lowest states are too close to rank with confidence.", "r²SCAN+rVV10 can choose the wrong magnetic order in a metal."]}, "run_times": {"this_property": ["Our DFT code, r²SCAN+rVV10 single point with density of states (24 atoms, 9×9×9 k-mesh, 16×16×16 k-mesh for the density of states, spin-polarised): 28 min on 32 vCPUs (Intel Xeon)."]}}